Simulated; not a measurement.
{"formula": "BaEuAg2Se2F2", "space_group": "P4mm", "property": "band gap", "method": {"name": "HSE06, without phonons or spin–orbit coupling", "program": "our DFT code", "known_error": "In our tests on three rock-salt chalcogenides of divalent europium, HSE06's gap was 1 to 1.5 eV narrower than the measured one, and we have no test on its other compounds."}, "notes": ["The least direct gap is taken within one spin.", "With divalent europium this gap depends on the code: VASP's is usually about 0.3 eV narrower than our DFT code's.", "HSE06 with spin–orbit coupling isn't set up here for magnets.", "The remaining notes are on the crystal's structure and ground state.", "r²SCAN can make the volume of a compound of divalent Eu 5% too small.", "r²SCAN can choose the wrong magnetic order in a metal."], "caution": "The crystal's structure or ground state is in some doubt; see the notes after the results.", "values": {"band_gap_eV": 1.45, "gap_type": "indirect, but nearly direct", "valence_top_at": "Z", "conduction_bottom_at": "Γ", "least_direct_gap_eV": 1.46, "least_direct_gap_at": "Γ", "band_gap_with_spin_orbit_eV": null}, "structure": {"cell": {"a": 4.233, "c": 9.423}, "sites": [["Ag", "2c", 0.5, 0, 0], ["Ba", "1a", 0, 0, 0.3541], ["Eu", "1b", 0.5, 0.5, 0.6656], ["Se", "1a", 0, 0, 0.8103], ["Se", "1b", 0.5, 0.5, 0.1925], ["F", "2c", 0.5, 0, 0.5225]], "relaxed_in": "r²SCAN", "starting_structure": "a calculated one from the Open Quantum Materials Database"}, "ground_state": {"method": "r²SCAN", "program": "our DFT code", "energy_above_hull_meV_per_atom": 20, "band_gap_eV": 0.0, "magnetic_order": "ferromagnetic", "kind_of_order_is_decided_in_this_method": false}, "notes_on_the_results": {"notes": ["Both edges belong to the majority spin.", "The structure was relaxed as a metal's, since r²SCAN leaves it no gap.", "The remaining notes are on the crystal's structure and ground state.", "The magnetic order is undecided, since the lowest states are too close to rank with confidence.", "r²SCAN puts europium's filled 4f states too high, which often closes a gap, and then makes its magnetic order unreliable. In that functional the crystal's electrons nearly fill whole bands, so the real one may well be a semiconductor."]}, "run_times": {"this_property": ["Our DFT code, HSE06 single point with band energies (8 atoms, 147 k-points, bands at 6 k-points, spin-polarised): 98 s on 16 vCPUs (Intel Xeon)."]}}